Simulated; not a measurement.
{"formula": "Ti4RhPd", "space_group": "Cmmm", "property": "plasma frequency and Fermi velocity", "method": {"name": "r²SCAN", "program": "The DFT code and BoltzTraP2 26.3.1", "known_error": "In our tests on 28 metals, its plasma frequencies missed the measured ones by 13% in the median and were mostly too high, most of all in the magnets Fe and FeSn, at 1.7 and 2.6 times the measured."}, "notes": ["BoltzTraP2 interpolated the bands from 932 irreducible k-points. The sums over the Fermi surface are at 300 K, without spin–orbit coupling. The plasma frequency is Drude's, unscreened. All electrons are taken to have one mean free path λ, which isn't calculated. Correlations that make electrons heavier are left out."], "structure": {"cell": {"a": 4.345, "b": 9.906, "c": 4.341}, "sites": [["Ti", "4i", 0, 0.3368, 0], ["Ti", "4j", 0, 0.1619, 0.5], ["Rh", "2a", 0, 0, 0], ["Pd", "2c", 0.5, 0, 0.5]], "relaxed_in": "r²SCAN", "starting_structure": "a calculated one from the Open Quantum Materials Database"}, "values": {"plasma_frequency_eV": 4.01, "rms_fermi_velocity_1e5_m_per_s": 3.93, "resistivity_times_mean_free_path_1e-16_ohm_m2": 12.8, "lowest_plasma_frequency_eV": 3.52, "highest_plasma_frequency_eV": 4.37, "resistivity_times_mean_free_path_along_best_axis_1e-16_ohm_m2": 11.7, "resistivity_times_mean_free_path_along_worst_axis_1e-16_ohm_m2": 14.6}, "ground_state": {"method": "r²SCAN", "program": "dft", "energy_above_hull_meV_per_atom": 13, "magnetic_order": "none"}, "notes_on_the_results": {"notes": ["The plasma frequency is 4.37 eV along a, 4.10 along c and 3.52 along b, with a root mean square of 4.01. On their own k-mesh, these sums have 0.62 states per eV and atom at the Fermi level.", "The resistivity times λ is 11.7 × 10⁻¹⁶ Ω m² along a, 12.5 along c and 14.6 along b, with a harmonic mean of 12.8.", "The remaining notes are on the crystal's structure and ground state.", "Another structure of this formula, one from OQMD in space group P4/mmm, lies 7 meV per atom below the crystal."]}, "run_times": {"this_property": ["r²SCAN single point with band energies, 3 runs (6 atoms, 504 k-points): from 15 s (bands at 150 k-points) to 22 s (bands at 320 k-points) on 4 vCPUs (AMD EPYC), summing to 58 s.", "r²SCAN single point with band energies, 2 runs (6 atoms, 504 k-points): 8 s (bands at 348 k-points) and 13 s (bands at 932 k-points) on 16 vCPUs (AMD EPYC).", "BoltzTraP2, band interpolation and Boltzmann transport, 3 runs (6 atoms, 6 bands): from 5 s (150 irreducible k-points) to 8 s (932 irreducible k-points) on 4 vCPUs (AMD EPYC), summing to 19 s.", "Together these used 11 vCPU-minutes."]}}